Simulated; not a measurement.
{"formula": "NbPtB", "space_group": "Cmcm", "property": "electric field gradients and quadrupole couplings", "method": {"name": "r²SCAN", "program": "dft", "known_error": "These runs use's own PAW data, which differ from the ground state's."}, "notes": ["The gradients are for atoms at rest. Vzz is the tensor's principal value of largest size. A coupling is the size of eQVzz/h, for the isotope's tabulated quadrupole moment Q (Stone, IAEA, INDC(NDS)-0833, 2021).", "Spin–orbit coupling is left out, which can move the gradients at and beside Pt. In our tests it moved some heavy elements' by next to nothing, and Bi's in Bi₂Se₃ by over half.", "We haven't compared a gradient at Pt with measurement, so the known error doesn't cover it."], "caution": "Some of these results are doubtful; see the notes after them.", "structure": {"cell": {"a": 3.45, "b": 14.003, "c": 3.147}, "sites": [["Nb", "4c", 0, 0.091, 0.25], ["Pt", "4c", 0, 0.3044, 0.25], ["B", "4c", 0, 0.4688, 0.25]], "relaxed_in": "r²SCAN", "starting_structure": "a calculated one from the Alexandria database"}, "values": {"sites": {"Nb": {"Vzz_1e21_V_per_m2": 1.68, "asymmetry": 0.12, "isotope": "93Nb", "quadrupole_coupling_size_MHz": 13.0, "highest_NQR_line_MHz": 2.16}, "Pt": {"Vzz_1e21_V_per_m2": -10.7, "asymmetry": 0.23, "Vzz_axis": "along b (towards a neighbouring B)"}, "B": {"Vzz_1e21_V_per_m2": -0.16, "asymmetry": 0.48, "isotope": "11B", "quadrupole_coupling_size_MHz": 0.153, "highest_NQR_line_MHz": 0.079}}}, "ground_state": {"method": "r²SCAN", "program": "dft", "energy_above_hull_meV_per_atom": 8, "magnetic_order": "none"}, "notes_on_the_results": {"notes": ["By Löwdin's projections in the DFT code, Pt's d orbitals hold 8.89 electrons, and dxy + dx²−y² − (dxz + dyz)/2 − dz² is +0.12, with z along the axis of Vzz. These counts move charge from anions to cations, so they compare only between sites with like neighbours, and to about 0.03 electron. A positive imbalance makes Vzz more positive, but uneven p orbitals, which aren't counted, often outweigh it.", "The gradient at Pt is what is left of large parts that cancel.", "At Nb and B, a coarser mesh of k-points may change the gradient by up to a quarter, or by 0.04 × 10²¹ V/m² where it is small."]}, "run_times": {"this_property": ["r²SCAN single point with electric field gradients (6 atoms, 4,992 k-points): 47 s on 4 vCPUs (Intel Xeon).", "r²SCAN single point with electric field gradients on a coarser k-mesh as a check (6 atoms, 2,376 k-points): 49 s on 4 vCPUs (Intel Xeon).", "r²SCAN single point (6 atoms, 1,152 k-points): 18 s on 4 vCPUs (AMD EPYC).", "Together these used 7.6 vCPU-minutes."]}}